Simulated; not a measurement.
{"layers_of": "F", "formula": "F", "series": "Only the coverage changes.", "face": "D0₂₃-ZrAl₃(110)", "about": "Part of a network of reactions for the thermal atomic layer deposition of ZrAl3 on itself. The slab was cut from the crystal at rev-vdW-DF2's lattice (a = 4.007, c = 17.296 Å), and is 8.6 Å thick, with its lowest 57% of atoms held and Al outermost. In rev-vdW-DF2 it had the lowest surface energy of 26 endings of 5 low-index faces that aren't polar, each in its smallest cell, at chemical potentials midway between those of the film's equilibria with its two neighbouring solids. In rev-vdW-DF2's tests of this slab with Cl, CO and an adatom, a finer k-mesh than the energies' moved an energy of adsorption by up to 0.03 eV (1.9%), a wider cell (where the site was the same) by 0.01 eV (0.7%), and more held layers by 0.05 eV (3.6%), where the percentages are of those energies' mean size. The film is taken to be this form of the crystal, though it may grow in another, or be amorphous.", "method": "Plane-wave PAW DFT in our DFT code. rev-vdW-DF2 made the structures and vibrations, from starts that learned potentials proposed, and r²SCAN+rVV10, optB88-vdW and RPBE are single points on those structures. optB88-vdW is close kin to rev-vdW-DF2, so their agreement shows little. RPBE has no dispersion, so it binds large fragments too weakly, to the slab and to each other. A star marks what is adsorbed. Energies are electronic, with no zero-point energy unless they say so. PET-MAD ran with D3 dispersion. The slab is Al66Zr18, with its lowest 48 atoms held, in a cell of 1.47 nm² by 25 Å, with a dipole correction. Its k-mesh is 2×2 shifted for structures and 3×3 shifted for energies, which are extrapolated from a Gaussian smearing of 0.2 eV. Each energy had a search for lower electronic states. rev-vdW-DF2's also tested for a magnet, and the other methods have spin only where it found one. Each layer is the lowest that was found with every copy whole and touching the slab, and with no atom of the slab over about 1.8 Å from its site. It has to repeat with the cell, so an order that doesn't fit is missed. Copies may not come within bonding distance, of about 1.25 single bonds, except by metal, Si or B atoms, or as bare P. Nothing here tests a layer against breaking up, or against a compound of the film.", "known_errors": ["Against 9 binding energies of H, O and small molecules on Ru, Rh and Ir, derived from measurements, the mean absolute error was 0.33 eV (29% of the mean size) in rev-vdW-DF2, 0.49 (43%) in r²SCAN+rVV10, 0.33 (29%) in optB88-vdW and 0.29 (25%) in RPBE. In rev-vdW-DF2, all of them were too strong. RPBE's error is mostly that of NH₃ and two alkanes, which it binds too weakly or not at all. In rev-vdW-DF2, 7 differences between them of over 0.2 eV (0.61 on average) were 25% off, and 100% had the right sign. So rev-vdW-DF2 missed our pass mark (0.2 eV and 25%, with differences under 50% off and 85% right in sign). Trends between faces are barely tested. No measured case had a halogen, a precursor or a large ligand, or was on Mo or a compound.", "Against the 7 densest layers seen in vacuum on Ru and Rh, the mean absolute error was 0.10 of a layer (17% of the mean size) in rev-vdW-DF2, 0.14 (23%) in r²SCAN+rVV10, 0.10 (17%) in optB88-vdW and 0.08 (14%) in RPBE. Ours end where one more molecule binds by under 30 kT, partly at assumed temperatures, and Cl's and Br's were 56% and 31% too dense in rev-vdW-DF2, though slow sticking may limit the measured ones. Against 2 measured falls of binding with coverage on Ru, the mean absolute error was 0.18 eV (41% of the mean size) in rev-vdW-DF2, 0.15 (34%) in r²SCAN+rVV10, 0.18 (40%) in optB88-vdW and 0.07 (16%) in RPBE. So rev-vdW-DF2 met our pass mark (20% in the layers, and 0.2 eV and 50% in the falls). No measured case was of a large ligand, or on Mo or a compound.", "For 42 random fragments and faces, a search twice as long from another seed differed by 0.010 eV a copy on average over 216 counts (4% of their mean change with coverage), and 0.24 at worst, where no atom of the slab had moved by over 0.8 Å. Where one had, it was 0.037 eV a copy on average over 69 counts (11% of their mean change with coverage), and 0.23 at worst.", "In 54 random cases with no spin in the narrower cells, VASP's r²SCAN+rVV10 gave the changes in a copy's mean energy with coverage within 0.011 eV of this program's on average (2.4% of their mean size), and 0.05 eV at worst."], "search": "At each count the learned potential PET-MAD began 64 to 96 relaxations, of ordered and random arrangements and of changes to the lowest. Another learned potential also ranked the lowest, with short anneals. DFT relaxed up to 4 of each count, and a lower one may exist.", "reaction": "½ F2(g) → F*", "how_to_read": "A further copy's energy is the mean for those added since the row before. Structures have z from the clean slab's highest atom. Only the last listed copy vibrates, with everything else still, and it needn't be a typical one.", "clean_face_in_rev-vdW-DF2": {"sides_Å": [[12.13, 0.0], [-0.21, 12.12]], "repeats_of_its_smallest_cell": 3, "work_function_eV": 4.21, "highest_atoms_Å": "Zr 9.42 6.63 -1.50; Zr 5.44 2.59 -1.50; Zr 1.26 10.68 -1.50; Zr 10.65 1.44 -1.50; Zr 6.47 9.53 -1.50; Zr 2.50 5.49 -1.50; Al 0.51 3.47 -1.13; Al 8.45 11.56 -1.13; Al 4.48 7.51 -1.12; Al 7.44 4.61 -1.13; Al 3.46 0.57 -1.13; Al 11.41 8.65 -1.13; Al 4.97 5.06 0.00; Al 1.00 1.02 0.00; Al 8.94 9.10 0.00; Al 6.94 7.06 0.00; Al 2.97 3.02 0.00; Al 10.91 11.10 0.00; Al 12.02 6.06 -0.31; Al 8.05 2.02 -0.31; Al 3.87 10.10 -0.31; Al 10.03 4.04 -0.31; Al 5.85 12.12 -0.31; Al 1.88 8.08 -0.31"}, "layers": [{"copies": 1, "per_nm²": 0.7, "each_further_copy_eV": {"rev-vdW-DF2": -4.61, "r²SCAN+rVV10": -4.82, "optB88-vdW": -4.66, "RPBE": -4.31, "range": "0.51 eV, 11% of their mean size (0.21 eV without RPBE)", "signs": "agree"}, "in_rev-vdW-DF2": {"copies_by_their_bonds": {"F to 2 Al": 1}, "bonds_to_the_slab_Å": {"F–Al": "1.90"}, "mean_bader_charge_e": -0.98, "work_function_eV": 4.21, "largest_move_of_a_slab_atom_Å": 0.13, "the_last_copy's_wavenumbers_cm-1": "152 256 335", "structure_Å": "F 9.93 10.10 1.18"}}, {"copies": 3, "per_nm²": 2.0, "each_further_copy_eV": {"rev-vdW-DF2": -4.62, "r²SCAN+rVV10": -4.83, "optB88-vdW": -4.68, "RPBE": -4.33, "range": "0.50 eV, 11% of their mean size (0.21 eV without RPBE)", "signs": "agree"}, "mean_of_all_copies_eV": {"rev-vdW-DF2": -4.61, "r²SCAN+rVV10": -4.83, "optB88-vdW": -4.67, "RPBE": -4.33}, "in_rev-vdW-DF2": {"copies_by_their_bonds": {"F to 2 Al": 3}, "bonds_to_the_slab_Å": {"F–Al": "1.90"}, "to_the_nearest_other_copy_Å": "5.66 to 5.67", "mean_bader_charge_e": -0.98, "work_function_eV": 4.26, "largest_move_of_a_slab_atom_Å": 0.12, "the_last_copy's_wavenumbers_cm-1": "152 252 341", "structure_Å": "F 1.99 2.02 1.22; F 9.93 10.10 1.22; F 5.96 6.06 1.22"}}, {"copies": 6, "per_nm²": 4.1, "each_further_copy_eV": {"rev-vdW-DF2": -4.25, "r²SCAN+rVV10": -4.42, "optB88-vdW": -4.32, "RPBE": -3.95, "range": "0.47 eV, 11% of their mean size (0.17 eV without RPBE)", "signs": "agree"}, "mean_of_all_copies_eV": {"rev-vdW-DF2": -4.43, "r²SCAN+rVV10": -4.62, "optB88-vdW": -4.5, "RPBE": -4.14}, "in_rev-vdW-DF2": {"copies_by_their_bonds": {"F to 2 Al": 6}, "bonds_to_the_slab_Å": {"F–Al": "1.87 to 1.93"}, "to_the_nearest_other_copy_Å": "2.90 to 4.20", "mean_bader_charge_e": -0.98, "work_function_eV": 4.42, "largest_move_of_a_slab_atom_Å": 0.19, "the_last_copy's_wavenumbers_cm-1": "129 284 349", "structure_Å": "F 5.95 6.08 1.20; F 9.96 10.08 1.20; F 2.01 1.99 1.20; F 4.83 11.22 1.07; F 0.78 7.10 1.07; F 2.95 9.02 1.07"}}, {"copies": 9, "per_nm²": 6.1, "each_further_copy_eV": {"rev-vdW-DF2": -4.31, "r²SCAN+rVV10": -4.5, "optB88-vdW": -4.38, "RPBE": -4.0, "range": "0.50 eV, 12% of their mean size (0.19 eV without RPBE)", "signs": "agree"}, "mean_of_all_copies_eV": {"rev-vdW-DF2": -4.39, "r²SCAN+rVV10": -4.58, "optB88-vdW": -4.46, "RPBE": -4.09}, "in_rev-vdW-DF2": {"copies_by_their_bonds": {"F to 2 Al": 9}, "bonds_to_the_slab_Å": {"F–Al": "1.88 to 1.89"}, "to_the_nearest_other_copy_Å": "2.85 to 4.16", "mean_bader_charge_e": -0.98, "work_function_eV": 4.62, "largest_move_of_a_slab_atom_Å": 0.2, "the_last_copy's_wavenumbers_cm-1": "155 268 340", "structure_Å": "F 5.96 6.06 1.18; F 4.74 11.23 1.12; F 8.93 3.15 1.12; F 0.77 7.19 1.12; F 2.99 8.98 1.12; F 11.14 4.94 1.12; F 9.93 10.11 1.18; F 7.17 0.90 1.11; F 1.98 2.02 1.18"}}, {"copies": 12, "per_nm²": 8.2, "mean_of_all_copies_eV": {"rev-vdW-DF2": -4.39, "r²SCAN+rVV10": -4.58, "optB88-vdW": -4.46, "RPBE": -4.08}, "in_rev-vdW-DF2": {"copies_by_their_bonds": {"F to 2 Al": 10, "F to 2 Al and 1 Zr": 1, "F to 1 Al and 1 Zr": 1}, "bonds_to_the_slab_Å": {"F–Al": "1.79 to 2.03", "F–Zr": "2.24 to 2.55"}, "to_the_nearest_other_copy_Å": "2.53 to 2.95", "mean_bader_charge_e": -0.96, "work_function_eV": 4.57, "largest_move_of_a_slab_atom_Å": 1.28, "the_last_copy_is_bonded": "F to 1 Al and 1 Zr", "the_last_copy's_wavenumbers_cm-1": "175 315 416", "structure_Å": "F 10.04 10.08 1.20; F 5.95 6.04 1.19; F 11.12 5.01 1.17; F 4.72 11.24 1.18; F 9.00 3.08 1.07; F 0.76 7.24 1.18; F 3.06 8.89 1.19; F 7.13 0.92 1.13; F 0.63 -0.33 1.90; F 4.71 3.39 0.82; F 2.29 1.83 1.29; F 10.76 0.52 0.61"}}, {"copies": 15, "per_nm²": 10.2, "mean_of_all_copies_eV": {"rev-vdW-DF2": -4.41, "r²SCAN+rVV10": -4.61, "optB88-vdW": -4.5, "RPBE": -4.1}, "in_rev-vdW-DF2": {"copies_by_their_bonds": {"F to 2 Al": 12, "F to 1 Al and 1 Zr": 2, "F to 1 Al": 1}, "bonds_to_the_slab_Å": {"F–Al": "1.68 to 1.97", "F–Zr": "2.25"}, "to_the_nearest_other_copy_Å": "2.45 to 2.86", "mean_bader_charge_e": -0.94, "work_function_eV": 5.06, "largest_move_of_a_slab_atom_Å": 1.29, "the_last_copy_is_bonded": "F to 1 Al and 1 Zr", "the_last_copy's_wavenumbers_cm-1": "157 298 376", "structure_Å": "F 1.73 1.85 1.26; F 9.83 10.14 1.10; F 5.64 6.13 1.26; F 3.03 8.96 1.22; F 10.96 5.08 0.91; F 7.09 1.00 0.98; F 8.80 3.17 1.27; F 4.76 11.23 1.21; F 0.79 7.18 1.18; F 3.36 3.87 1.64; F -0.73 2.61 1.91; F 7.68 9.19 2.37; F 5.56 3.62 0.59; F -0.29 11.87 1.63; F 9.30 7.59 0.70"}}, {"copies": 18, "per_nm²": 12.2, "mean_of_all_copies_eV": {"rev-vdW-DF2": -4.46, "r²SCAN+rVV10": -4.68, "optB88-vdW": -4.56, "RPBE": -4.13}, "in_rev-vdW-DF2": {"copies_by_their_bonds": {"F to 2 Al": 15, "F to 1 Al and 1 Zr": 2, "F to 2 Al and 1 Zr": 1}, "bonds_to_the_slab_Å": {"F–Al": "1.79 to 2.11", "F–Zr": "2.21 to 2.39"}, "to_the_nearest_other_copy_Å": "2.41 to 2.80", "mean_bader_charge_e": -0.93, "work_function_eV": 4.7, "largest_move_of_a_slab_atom_Å": 1.48, "the_last_copy_is_bonded": "F to 2 Al", "the_last_copy's_wavenumbers_cm-1": "129 241 441", "structure_Å": "F 5.17 8.96 1.88; F 5.93 6.51 1.41; F 4.72 11.46 1.18; F 11.09 5.01 0.96; F 0.12 10.54 0.57; F 7.18 1.01 0.96; F 6.17 4.32 0.09; F 0.82 7.18 1.32; F 2.75 9.22 0.80; F 0.16 0.51 1.74; F 9.05 3.08 1.40; F 4.10 4.67 1.90; F 1.48 4.57 1.91; F 4.31 2.58 0.59; F 1.99 2.19 1.32; F 9.88 10.14 1.22; F 9.69 0.41 1.90; F 8.05 8.28 1.74"}}, {"copies": 21, "per_nm²": 14.3, "mean_of_all_copies_eV": {"rev-vdW-DF2": -4.49, "r²SCAN+rVV10": -4.72, "optB88-vdW": -4.59, "RPBE": -4.14}, "in_rev-vdW-DF2": {"copies_by_their_bonds": {"F to 2 Al": 15, "F to 1 Al and 1 Zr": 6}, "bonds_to_the_slab_Å": {"F–Al": "1.78 to 1.97", "F–Zr": "2.25 to 2.32"}, "to_the_nearest_other_copy_Å": "2.47 to 2.71", "mean_bader_charge_e": -0.92, "work_function_eV": 4.79, "largest_move_of_a_slab_atom_Å": 1.15, "the_last_copy_is_bonded": "F to 2 Al", "the_last_copy's_wavenumbers_cm-1": "145 288 398", "structure_Å": "F 6.36 5.84 1.62; F 2.38 1.80 1.62; F 10.33 9.88 1.62; F 8.13 9.73 0.37; F 4.16 5.69 0.37; F 12.31 1.64 0.37; F 2.62 11.51 1.83; F 10.78 7.46 1.83; F 6.80 3.42 1.83; F 10.28 0.02 0.37; F 6.10 8.10 0.37; F 2.13 4.06 0.37; F 9.18 2.82 0.74; F 5.00 10.90 0.74; F 1.03 6.86 0.74; F 8.18 7.75 2.00; F 4.21 3.71 2.00; F 12.36 -0.33 2.00; F 11.11 4.83 1.29; F 6.93 12.91 1.29; F 2.96 8.87 1.29"}}, {"copies": 24, "per_nm²": 16.3, "mean_of_all_copies_eV": {"rev-vdW-DF2": -4.45, "r²SCAN+rVV10": -4.69, "optB88-vdW": -4.56, "RPBE": -4.09}, "in_rev-vdW-DF2": {"copies_by_their_bonds": {"F to 2 Al": 18, "F to 1 Al and 1 Zr": 6}, "bonds_to_the_slab_Å": {"F–Al": "1.79 to 1.98", "F–Zr": "2.23"}, "to_the_nearest_other_copy_Å": "2.51 to 2.71", "copies_under_a_slab_atom": 6, "mean_bader_charge_e": -0.91, "work_function_eV": 5.13, "largest_move_of_a_slab_atom_Å": 1.08, "the_last_copy_is_bonded": "F to 2 Al", "the_last_copy's_wavenumbers_cm-1": "287 356 495", "structure_Å": "F 3.85 2.36 0.31; F 3.73 4.28 2.05; F 7.82 6.40 0.30; F 6.85 1.21 0.70; F 8.84 3.23 1.23; F 3.27 6.84 1.69; F 1.76 2.24 1.70; F 1.16 4.69 1.69; F 5.13 8.73 1.69; F 7.70 8.32 2.05; F 4.66 11.31 1.23; F 9.31 0.65 1.69; F 10.83 5.25 0.71; F 9.62 8.24 0.30; F 1.68 0.15 0.30; F 0.69 7.27 1.24; F 7.25 10.89 1.69; F 2.67 9.29 0.71; F 11.43 2.80 1.69; F 11.88 0.24 2.05; F 9.71 10.33 1.69; F 11.79 10.44 0.30; F 5.65 4.20 0.30; F 5.73 6.28 1.70"}}], "denser_layers": "With 30 copies DFT's relaxations left no such layer: one of the slab's atoms left its site (7 starts). So the last row is where the search ended, and a real layer may saturate before or after it.", "unevenness": "In rev-vdW-DF2 these counts lie above patches of a thinner and a denser layer: 6 (0.66 eV a cell), 9 (1.15 eV a cell), 12 (1.43 eV a cell), 15 (1.28 eV a cell), 18 (0.53 eV a cell). Either the copies gather into islands, or the denser layer rebuilds the face, or the cell or the search missed a lower arrangement.", "whether_the_methods_agree_on_further_copies": {"margin_eV": 0.05, "on_each_member's_sign": {"agree": 4, "disagree": 0}, "on_each_pair's_order": {"agree": 5, "disagree": 0, "too_close_to_tell": 1}}, "doubts": ["Some of these results are doubtful; see the notes after them."], "notes_on_the_results": {"doubts": ["With 12, 15, 18, 21, 24 in the cell, atoms of the slab move by up to 1.5 Å, which the listed structures don't show. So those energies include a lifting of atoms or a rebuilding of the face, which wasn't searched for itself. They can lie several eV a cell above the lowest, so no further copy's energy is listed between such a row and the next."]}, "run_times": ["a search for a fragment's layers with the learned potential PET-MAD (119 atoms): 4,035 s on 16 vCPUs (Intel Xeon).", "anneals by molecular dynamics, and relaxations with a learned potential, and not DFT, 10 runs (85 to 114 atoms): 81 to 137 s each on one shared H100.", "relaxations with a learned potential, and not DFT, 10 runs (85 to 114 atoms): 1 to 3 s each on one shared H100.", "rev-vdW-DF2 relaxation of a slab in our DFT code, 44 runs (84 to 114 atoms): 34 to 532 s each on 16 vCPUs (AMD EPYC, Intel Xeon).", "rev-vdW-DF2 single point on a slab in our DFT code, with a search for lower electronic states, 11 runs (84 to 108 atoms): 63 to 596 s each on 16 vCPUs (AMD EPYC, Intel Xeon).", "r²SCAN+rVV10 single point on a slab in our DFT code, with a search for lower electronic states, 10 runs (84 to 108 atoms): 99 to 461 s each on 16 vCPUs (AMD EPYC, Intel Xeon).", "optB88-vdW single point on a slab in our DFT code, with a search for lower electronic states, 10 runs (84 to 108 atoms): 39 to 83 s each on 16 vCPUs (AMD EPYC, Intel Xeon).", "RPBE single point on a slab in our DFT code, with a search for lower electronic states, 10 runs (84 to 108 atoms): 27 to 111 s each on 16 vCPUs (AMD EPYC, Intel Xeon).", "rev-vdW-DF2 force constants of an adsorbate by finite differences in our DFT code, 9 runs (85 to 108 atoms): 66 to 144 s each on 16 vCPUs (AMD EPYC, Intel Xeon)."]}